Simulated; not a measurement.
{"material": "amorphous In₄₀Zn₃₇Zr₂₃ oxide", "family": "amorphous oxide semiconductors", "design": {"base": "Zn", "second": "Zr", "second_percent": 23, "third": "In", "third_percent": 40, "fourth": null, "fourth_percent": 0}, "nominal_atomic_percent": {"In": 16.46, "O": 58.85, "Zn": 15.23, "Zr": 9.47}, "method": "One cell of this glass, which learned potentials quenched from the melt and DFT then relaxed. One cell's values scatter about the glass's. Springs kept the hot anions from pairing. So fast a quench leaves more disorder than a real glass has, and the composition may really crystallise or unmix. VASP then calculated the cells in r²SCAN+rVV10 at one k-point, without spin. A cell counts as relaxed if no force is over 0.15 eV/Å. A learned potential proposes how the ions follow a strain or a field, and directions in which it slides are pinned. That can leave one cell's modulus a fifth too high. The moduli are Voigt's averages, an upper bound. Neighbours are counted within 1.32 times the cation's usual distance to its three nearest anions, and their means are over the cations. The mean bond length averages each kind of bond's median. The formation energy is from the elements' crystals and molecules, whose runs had their own cutoff and k-meshes, with no correction. The electrons' responses are plain r²SCAN's. The spectrum is of independent electrons on a finer mesh, with the empty bands raised by HSE06's shift. Tauc's line is fitted where α is 30,000 to 200,000 per cm, and no gap is given where it ends well below the cells' lowest transitions. The index is at 633 nm, from ε∞ in a finite field, with that spectrum's dispersion.", "check_against_measurements": {"summary": "Against measurements on dense films and bulk glasses of oxides and oxynitrides, this method's mean error, and its root-mean-square error in a change, were: density 1% low and 5% (45 cases); Young's modulus 18% low and 21% (29 cases); index 1% high and 3% (34 cases); dielectric constant κ 3% low and 37% (76 cases); Tauc gap 13% low and 23% (31 cases, and 1 with no value). Over amorphous materials of all sorts, they were 1% high and 2% for 50 bond lengths, and 1% high and 13% for 53 coordination numbers. No formation energy or thermal conductivity was compared.", "properties": {"density": {"bar": "met", "least_change_taken_as_resolved": "12%"}, "Young's modulus": {"bar": "missed, with an error in a change of 21% (23% among films), against a bar of 11% and 64% for predicting no change", "least_change_taken_as_resolved": "26%"}, "refractive index": {"bar": "missed, with an error in a change of 4.1% among films, against a bar of 3.5% and 19% for predicting no change", "least_change_taken_as_resolved": "7%"}, "dielectric constant κ": {"bar": "missed, with an error in a change of 37% (45% among films), against a bar of 15% and 90% for predicting no change", "least_change_taken_as_resolved": "57%"}, "mean bond length": {"bar": "missed, with an error in a change of 2.7% among films, against a bar of 2% and 22% for predicting no change", "least_change_taken_as_resolved": "4%"}, "mean coordination number": {"bar": "missed, with an error in a change of 13% (15% among films), against a bar of 10% and 69% for predicting no change", "least_change_taken_as_resolved": "17%"}}}, "atoms_in_the_cell": {"In": 16, "O": 57, "Zn": 15, "Zr": 9}, "density_g_per_cm3": 5.9, "youngs_modulus_gpa": 96.671, "mean_coordination": 5.2, "mean_bond_length_angstrom": 2.095, "formation_energy_ev_per_atom": -2.188, "bulk_modulus_gpa": 89.595, "shear_modulus_gpa": 36.613, "failures": [], "structure_from_the_learned_potential": {"cubic_cell_side_angstrom": 10.837, "positions_angstrom": {"In": [[7.035, 8.053, 0.592], [10.776, 3.144, 6.226], [7.563, 0.433, 9.832], [2.824, 2.607, 0.649], [1.355, 8.771, 7.377], [1.976, 7.415, 10.23], [5.955, 5.483, 2.397], [2.47, 4.909, 8.325], [1.009, 9.388, 2.384], [6.483, 0.773, 6.381], [7.215, 6.395, 5.4], [3.858, 6.504, 5.238], [8.074, 3.025, 1.28], [0.352, 3.037, 3.139], [10.093, 6.403, 7.654], [7.989, 3.472, 8.247]], "O": [[4.618, 8.213, 3.993], [7.271, 1.101, 1.92], [5.827, 6.954, 6.945], [5.495, 8.861, 8.844], [7.719, 10.522, 7.721], [3.479, 1.213, 9.171], [0.092, 5.153, 2.956], [7.376, 4.463, 6.378], [6.566, 6.015, 0.277], [9.336, 2.113, 7.344], [5.597, 0.466, 10.351], [0.03, 7.942, 5.937], [4.998, 2.576, 0.975], [9.599, 0.571, 9.674], [1.323, 3.285, 7.822], [3.725, 5.028, 6.697], [0.513, 10.021, 0.433], [4.662, 10.67, 6.615], [9.6, 4.678, 8.964], [2.542, 9.201, 9.188], [7.234, 7.229, 2.561], [9.501, 2.701, 4.419], [10.406, 10.538, 3.37], [7.147, 1.617, 4.723], [7.914, 9.799, 3.632], [1.189, 6.711, 8.359], [8.979, 6.593, 4.379], [3.609, 3.859, 9.897], [5.551, 5.569, 4.433], [6.059, 4.386, 8.968], [4.884, 0.073, 3.587], [7.842, 8.376, 5.95], [2.025, 9.954, 4.195], [1.229, 5.646, 0.252], [10.281, 9.004, 8.392], [2.239, 3.666, 2.323], [8.258, 6.864, 8.497], [9.206, 7.385, 0.536], [2.273, 7.961, 1.444], [3.189, 8.269, 6.393], [10.661, 5.16, 6.138], [1.092, 0.155, 7.14], [3.124, 0.529, 1.205], [9.596, 10.625, 5.661], [5.501, 9.226, 1.46], [7.468, 2.55, 10.201], [2.219, 6.415, 4.012], [4.092, 5.986, 1.655], [0.925, 2.515, 10.695], [7.594, 4.309, 2.878], [3.647, 6.501, 9.328], [10.49, 7.875, 2.954], [6.251, 2.045, 7.944], [1.235, 2.199, 4.854], [9.821, 1.919, 1.921], [9.266, 4.697, 0.818], [7.888, 9.214, 10.005]], "Zn": [[7.729, 3.505, 4.721], [6.336, 8.887, 3.378], [0.402, 6.314, 4.74], [10.635, 1.054, 0.367], [4.457, 10.44, 8.689], [4.257, 7.694, 7.953], [5.56, 4.913, 7.194], [4.092, 7.998, 2.033], [10.833, 4.192, 10.431], [2.349, 10.527, 10.54], [4.931, 5.465, 10.267], [9.879, 8.975, 10.314], [0.707, 0.364, 4.987], [8.406, 5.809, 10.195], [2.037, 1.599, 8.049]], "Zr": [[2.056, 5.659, 2.139], [8.663, 0.848, 3.519], [9.452, 8.771, 4.62], [5.24, 2.528, 9.668], [7.229, 8.452, 7.918], [9.27, 6.266, 2.321], [5.227, 0.575, 1.643], [9.847, 0.135, 7.654], [3.839, 9.868, 4.931]]}}, "structure_relaxed_by_dft": {"cubic_cell_side_angstrom": 10.86, "positions_angstrom": {"In": [[7.045, 8.084, 0.586], [10.8, 3.155, 6.234], [7.555, 0.451, 9.79], [2.825, 2.625, 0.65], [1.361, 8.789, 7.393], [1.988, 7.442, 10.249], [5.973, 5.49, 2.395], [2.474, 4.925, 8.343], [1.004, 9.401, 2.38], [6.496, 0.748, 6.399], [7.232, 6.396, 5.416], [3.869, 6.52, 5.239], [8.089, 3.029, 1.292], [0.337, 3.061, 3.142], [10.117, 6.411, 7.662], [8.011, 3.475, 8.275]], "O": [[4.622, 8.229, 4.004], [7.273, 1.115, 1.952], [5.856, 6.972, 6.963], [5.508, 8.872, 8.866], [7.76, 10.51, 7.707], [3.487, 1.217, 9.195], [0.092, 5.175, 2.963], [7.388, 4.459, 6.401], [6.58, 6.038, 0.26], [9.377, 2.116, 7.381], [5.603, 0.464, 10.385], [0.025, 7.952, 5.957], [5.007, 2.589, 0.977], [9.605, 0.554, 9.693], [1.346, 3.298, 7.813], [3.728, 5.06, 6.712], [0.519, 10.048, 0.431], [4.67, 10.679, 6.635], [9.623, 4.686, 8.985], [2.551, 9.23, 9.205], [7.239, 7.243, 2.551], [9.513, 2.705, 4.434], [10.417, 10.544, 3.377], [7.168, 1.606, 4.752], [7.935, 9.807, 3.635], [1.189, 6.729, 8.385], [8.986, 6.609, 4.38], [3.618, 3.869, 9.914], [5.565, 5.588, 4.434], [6.062, 4.367, 8.975], [4.902, 0.051, 3.601], [7.874, 8.378, 5.974], [2.028, 9.988, 4.184], [1.225, 5.674, 0.262], [10.315, 9.037, 8.409], [2.234, 3.679, 2.32], [8.293, 6.883, 8.524], [9.225, 7.422, 0.547], [2.28, 7.979, 1.44], [3.191, 8.283, 6.4], [10.689, 5.173, 6.14], [1.1, 0.154, 7.143], [3.141, 0.547, 1.206], [9.624, 10.652, 5.667], [5.511, 9.25, 1.476], [7.485, 2.564, 10.239], [2.227, 6.44, 4.012], [4.105, 5.997, 1.652], [0.921, 2.528, 10.724], [7.6, 4.309, 2.892], [3.65, 6.516, 9.348], [10.531, 7.88, 2.979], [6.33, 1.965, 8.024], [1.237, 2.217, 4.849], [9.834, 1.92, 1.934], [9.281, 4.714, 0.836], [7.893, 9.246, 10.017]], "Zn": [[7.731, 3.502, 4.734], [6.349, 8.901, 3.39], [0.398, 6.341, 4.736], [10.642, 1.061, 0.362], [4.453, 10.447, 8.724], [4.265, 7.707, 7.962], [5.566, 4.937, 7.216], [4.1, 8.015, 2.04], [10.845, 4.209, 10.475], [2.346, 10.574, 10.557], [4.942, 5.484, 10.285], [9.886, 9.016, 10.33], [0.71, 0.377, 4.977], [8.435, 5.823, 10.219], [2.053, 1.603, 8.052]], "Zr": [[2.068, 5.676, 2.142], [8.682, 0.848, 3.532], [9.473, 8.792, 4.642], [5.244, 2.534, 9.705], [7.245, 8.459, 7.943], [9.291, 6.293, 2.323], [5.242, 0.568, 1.652], [9.882, 0.134, 7.664], [3.837, 9.883, 4.943]]}}, "run_times": ["melt and quench on the learned potential PET-MAD-S 1.6 (with VASP's single points, to correct its pressure), 6 runs (97 to 100 atoms): 2,109 to 10,356 s each on 16 vCPUs (AMD EPYC, Intel Xeon).", "r²SCAN+rVV10 relaxation in VASP, 6 runs (97 to 100 atoms): 726 to 2,451 s each on 16 vCPUs (AMD EPYC, Intel Xeon).", "r²SCAN response to a field in VASP, 4 runs (97 to 100 atoms): 2,122 to 3,531 s each on 16 vCPUs (AMD EPYC).", "r²SCAN+rVV10 force constants in VASP, 4 runs (97 to 100 atoms): 1,665 to 2,921 s each on 16 vCPUs (AMD EPYC, Intel Xeon).", "r²SCAN+rVV10 elastic constants in VASP, 6 runs (97 to 100 atoms): 2,613 to 4,269 s each on 16 vCPUs (AMD EPYC).", "HSE06 levels in VASP, 4 runs (97 to 100 atoms): 191 to 397 s each on 16 vCPUs (AMD EPYC, Intel Xeon).", "r²SCAN optical spectrum in VASP, 4 runs (97 to 100 atoms): 1,521 to 2,753 s each on 16 vCPUs (AMD EPYC)."]}